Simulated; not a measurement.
{"material": "amorphous SiO₂/largely crystalline HfO₂ with an oxide layer of 75% Lu and 25% Dy", "family": "dipole layers between amorphous silica and largely crystalline hafnia", "design": {"dopant": "Dy", "codopant": "Lu", "share": 75}, "added_cations_1e14_per_cm2": {"Dy": 1.81, "Lu": 5.44}, "method": "Learned potentials made this structure. NEP89 quenched the two films, and PET-MAD relaxed them, and then, with every mass set to 25 u, melted the middle of the stack at 5000 K, held it at 3200 K for 4.5 ps, cooled it to 1400 K in 9 ps and then to 100 K, and relaxed it. r²SCAN in our DFT code at 500 eV (PAW, Γ point, dipole correction) then relaxed it for up to 12 steps, towards 0.12 eV/Å. Atoms tagged 0 stayed where the potentials put them, and those tagged 2 moved as one body. The undoped stacks' and crystalline oxides' values were calculated beforehand in our DFT code, with the same PAW files. A threshold shift is the vacuum step of a blank, which is the same stack with a layer of HfO₂, less this stack's. The learned potential is poor for open 4f shells, so it melted Y in place of Dy, and only the DFT relaxation tells the two apart. There Dy is trivalent, with its 4f electrons held in the core, so their levels are left out of the gap.", "check_against_measurements": "This method missed its check: for six elements, differences between mean shifts were 0.32 V off, where 0.25 was allowed and predicting no change gives 0.44. That supports a large change's direction, and not its size. The other quantities are unchecked. Measured with Dy alone, in other stacks: about −0.25 V from a 1 nm cap, of which an unknown share reached the interface (Van Elshocht et al., Journal of Vacuum Science and Technology B 27, 209, 2009). No measured shift was compared for Lu.", "limits": "There is no silicon channel, gate metal or fixed charge, and the layer was put at the interface by hand. The potentials have no explicit long-range electrostatics. PET-MAD's energies favour large dipoles more than r²SCAN's do, so it probably exaggerates differences between layers. The slab's free faces can set its gap. The melt's height is fixed by an assumed volume for each oxide, which the added thickness mostly repeats.", "note": "This is one small glass. Its step scatters from glass to glass by 0.6 to 1.2 V, depending on the layer, so only the mean of many is a prediction. A state's shares are as our DFT code divides it among the atoms, and another division would give other shares.", "caution": "Some of these results are doubtful; see the notes after them.", "zero_of_the_shifts": "The blank only adds HfO₂ to HfO₂, which should shift nothing, yet its vacuum step lies 0.26 ± 0.05 V from that of the stack with no layer, for an unknown cause. So the zero of these shifts is unsure by about that much, and those from the blank were mostly more negative than the measured ones.", "threshold_shift_of_all_cells_V": {"mean": -0.384, "standard_error": 0.072, "cells": 127, "mean_from_the_stack_with_no_layer": -0.117}, "r2SCAN": {"vacuum_step_hafnia_less_silica_eV": -1.957, "slab_gap_eV": 3.472, "highest_filled_state_shares": {"O": 0.96, "Si": 0.04, "Hf": 0.0, "Dy": 0.0, "Lu": 0.0}, "lowest_empty_state_shares": {"O": 0.43, "Si": 0.01, "Hf": 0.54, "Dy": 0.01, "Lu": 0.02}, "threshold_shift_V": 0.051, "largest_force_left_eV_per_angstrom": 0.103, "dopants": {"Dy": {"effective_coordination_number": 4.62, "oxygen_bond_angstrom": 2.216, "share_of_its_oxygens_on_Si": 0.6, "share_of_its_oxygens_on_Hf": 0.5}, "Lu": {"effective_coordination_number": 5.46, "oxygen_bond_angstrom": 2.221, "share_of_its_oxygens_on_Si": 0.48, "share_of_its_oxygens_on_Hf": 0.68}}, "Si_O_Si_bridges": 41, "oxygens_on_one_Si": 15, "O_O_bonds": 0}, "structure_from_the_learned_potentials": {"cell_angstrom": [10.5, 10.5, 29.0], "elements": "O O O O O Si O Si O O O O Si O Si O Si O Si O O O O Si O Si Si Si O Si O O O Si O Si Si O Si Si O O Si O O Si O Si O O O O O O O Si Si O O O O Si O O O O O O Si O O Si O Hf O O O O Hf Hf O O Hf O O Hf O O Hf O Hf O O O O O Hf O Hf O O O O O O O Hf O O O Hf Hf Hf O O Hf O Hf Hf O O O Hf Hf Hf O O O O O O Hf Hf Hf O O Hf O O O O O O Hf Dy O Lu O Lu O O O Lu Dy O O Lu O O Lu O Lu O O", "tags": "00010111010101100110000000010110111000000010110111001100010111111011110112222121121122112121222212112222122121122112121222111122211211121111121211111111111111111111", "positions_angstrom": [[1.98, 3.914, 7.936], [7.871, 2.614, 8.054], [5.545, 5.747, 6.558], [4.578, 7.916, 10.101], [4.013, 0.08, 5.978], [10.385, 1.48, 11.257], [1.108, 4.728, 10.228], [1.314, 4.131, 11.726], [9.98, 6.447, 5.176], [6.848, 6.017, 11.847], [4.756, 4.007, 8.325], [6.724, 0.907, 12.005], [0.583, 4.335, 8.665], [6.786, 9.366, 10.161], [3.816, 8.8, 11.23], [0.914, 9.46, 8.915], [7.845, 2.907, 6.439], [0.494, 2.768, 12.082], [1.955, 0.088, 9.478], [8.814, 4.104, 5.918], [8.344, 1.584, 5.603], [6.611, 7.559, 8.235], [1.002, 4.284, 5.522], [5.262, 9.753, 6.594], [1.362, 9.98, 6.402], [8.335, 0.04, 6.126], [10.143, 5.045, 6.016], [1.468, 0.391, 17.584], [5.351, 8.254, 5.97], [5.41, 5.289, 12.105], [3.782, 8.848, 14.699], [2.798, 0.661, 8.229], [6.836, 3.312, 10.16], [6.62, 9.892, 11.685], [9.996, 0.16, 12.061], [9.176, 7.733, 5.814], [5.084, 4.227, 6.756], [10.095, 8.07, 7.111], [2.203, 3.553, 6.348], [0.196, 9.522, 7.467], [6.27, 3.27, 6.188], [4.989, 9.603, 8.181], [4.159, 2.674, 12.103], [9.394, 0.018, 7.381], [8.925, 2.123, 10.737], [5.287, 3.688, 9.812], [2.123, 1.965, 6.043], [2.482, 8.292, 13.861], [7.491, 9.003, 12.754], [4.832, 5.06, 10.609], [6.756, 10.362, 6.465], [8.835, 9.25, 5.197], [2.827, 8.066, 12.288], [5.073, 9.348, 12.137], [10.26, 2.956, 8.838], [2.582, 0.539, 6.63], [6.294, 7.138, 6.688], [2.98, 9.962, 10.545], [7.734, 7.048, 6.007], [4.522, 6.013, 13.249], [8.733, 4.818, 9.941], [8.434, 5.636, 11.356], [9.266, 7.13, 15.014], [2.903, 3.792, 12.227], [1.088, 1.2, 10.214], [10.331, 5.324, 7.619], [4.387, 2.489, 10.508], [9.297, 6.965, 11.532], [8.568, 3.181, 9.454], [4.003, 1.415, 13.022], [3.7, 4.014, 5.94], [5.765, 8.58, 9.172], [5.27, 1.952, 20.179], [1.778, 7.346, 22.296], [5.275, 0.663, 23.824], [0.027, 0.977, 21.998], [5.274, 3.47, 23.762], [7.724, 1.051, 17.284], [8.778, 2.096, 22.291], [6.351, 9.905, 17.087], [6.996, 3.35, 18.32], [1.775, 0.664, 23.819], [3.199, 4.357, 19.97], [3.649, 3.343, 18.339], [5.279, 8.723, 23.77], [5.278, 7.347, 22.301], [6.682, 10.034, 19.332], [0.989, 4.812, 15.537], [3.528, 10.012, 23.395], [5.181, 0.952, 17.717], [0.029, 10.014, 23.394], [2.459, 10.255, 18.92], [3.527, 0.978, 22.004], [8.778, 5.911, 23.821], [5.272, 5.91, 23.824], [7.031, 8.755, 21.819], [7.012, 4.692, 19.735], [0.027, 6.23, 22.002], [7.979, 6.712, 16.638], [5.119, 7.674, 20.161], [1.776, 5.91, 23.817], [3.527, 6.23, 22.001], [1.774, 3.47, 23.757], [7.026, 6.231, 22.009], [5.868, 2.634, 15.32], [3.52, 3.5, 21.807], [0.024, 4.759, 23.386], [9.927, 6.782, 17.663], [0.027, 8.75, 21.816], [8.829, 7.457, 20.213], [7.514, 2.817, 16.193], [3.523, 4.76, 23.388], [5.276, 2.096, 22.295], [8.707, 1.975, 20.169], [9.168, 4.781, 19.733], [7.028, 10.013, 23.4], [5.978, 10.152, 15.184], [1.776, 2.095, 22.288], [7.034, 8.11, 19.561], [1.78, 8.721, 23.765], [8.776, 3.472, 23.76], [0.022, 3.501, 21.803], [4.021, 7.184, 16.277], [3.334, 8.354, 19.299], [10.438, 6.333, 19.499], [2.526, 7.493, 17.606], [7.025, 3.504, 21.809], [7.027, 0.981, 22.01], [8.779, 8.722, 23.773], [0.72, 9.69, 16.903], [2.094, 2.418, 20.185], [7.025, 4.761, 23.393], [7.056, 1.463, 19.216], [3.748, 1.452, 18.951], [7.045, 6.262, 18.516], [8.782, 0.664, 23.821], [2.744, 4.916, 14.242], [6.12, 7.198, 15.741], [1.334, 4.764, 19.071], [7.748, 8.534, 17.594], [8.207, 4.778, 16.156], [3.536, 8.754, 21.814], [3.695, 5.284, 16.142], [8.778, 7.35, 22.301], [2.04, 3.467, 16.838], [1.013, 8.881, 14.071], [9.664, 4.774, 14.437], [8.634, 2.749, 14.522], [7.574, 2.673, 12.577], [1.042, 5.17, 12.952], [5.065, 4.953, 20.023], [2.95, 3.081, 14.925], [10.5, 3.001, 19.621], [9.672, 8.642, 12.784], [1.815, 7.245, 20.134], [8.722, 4.536, 12.526], [4.281, 1.327, 15.109], [0.605, 1.746, 17.945], [2.366, 6.95, 14.817], [5.871, 8.403, 14.015], [2.734, 1.156, 16.842], [0.648, 7.734, 16.17], [5.495, 3.656, 12.617], [4.797, 8.593, 17.724]]}, "structure_after_r2SCAN": {"cell_angstrom": [10.5, 10.5, 29.0], "elements": "O O O O O Si O Si O O O O Si O Si O Si O Si O O O O Si O Si Si Si O Si O O O Si O Si Si O Si Si O O Si O O Si O Si O O O O O O O Si Si O O O O Si O O O O O O Si O O Si O Hf O O O O Hf Hf O O Hf O O Hf O O Hf O Hf O O O O O Hf O Hf O O O O O O O Hf O O O Hf Hf Hf O O Hf O Hf Hf O O O Hf Hf Hf O O O O O O Hf Hf Hf O O Hf O O O O O O Hf Dy O Lu O Lu O O O Lu Dy O O Lu O O Lu O Lu O O", "tags": "00010111010101100110000000010110111000000010110111001100010111111011110112222121121122112121222212112222122121122112121222111122211211121111121211111111111111111111", "positions_angstrom": [[1.98, 3.914, 7.936], [7.871, 2.614, 8.054], [5.545, 5.747, 6.558], [4.584, 7.862, 10.037], [4.013, 0.08, 5.978], [10.386, 1.452, 11.246], [1.127, 4.72, 10.214], [1.344, 4.081, 11.68], [9.98, 6.447, 5.176], [6.857, 6.016, 11.865], [4.756, 4.007, 8.325], [6.706, 0.853, 11.957], [0.583, 4.335, 8.665], [6.801, 9.354, 10.115], [3.828, 8.737, 11.168], [0.914, 9.46, 8.915], [7.845, 2.907, 6.439], [0.482, 2.756, 12.071], [1.966, 0.077, 9.475], [8.814, 4.104, 5.918], [8.344, 1.584, 5.603], [6.611, 7.559, 8.235], [1.002, 4.284, 5.522], [5.262, 9.753, 6.594], [1.362, 9.98, 6.402], [8.335, 0.04, 6.126], [10.143, 5.045, 6.016], [1.617, 0.088, 17.43], [5.351, 8.254, 5.97], [5.443, 5.214, 12.064], [3.885, 8.62, 14.567], [2.798, 0.661, 8.229], [6.851, 3.292, 10.151], [6.635, 9.837, 11.647], [10.04, 0.116, 12.053], [9.176, 7.733, 5.814], [5.084, 4.227, 6.756], [10.095, 8.07, 7.111], [2.203, 3.553, 6.348], [0.196, 9.522, 7.467], [6.27, 3.27, 6.188], [4.989, 9.603, 8.181], [4.184, 2.574, 12.022], [9.394, 0.018, 7.381], [8.927, 2.065, 10.73], [5.317, 3.65, 9.78], [2.123, 1.965, 6.043], [2.547, 8.104, 13.763], [7.552, 8.921, 12.647], [4.851, 5.021, 10.587], [6.756, 10.362, 6.465], [8.835, 9.25, 5.197], [2.857, 7.926, 12.181], [5.101, 9.246, 12.085], [10.26, 2.956, 8.838], [2.582, 0.539, 6.63], [6.294, 7.138, 6.688], [2.986, 9.921, 10.534], [7.734, 7.048, 6.007], [4.614, 5.99, 13.221], [8.744, 4.777, 9.966], [8.442, 5.562, 11.38], [9.385, 6.89, 14.892], [2.923, 3.676, 12.178], [1.121, 1.195, 10.231], [10.331, 5.324, 7.619], [4.413, 2.437, 10.433], [9.343, 6.863, 11.554], [8.568, 3.145, 9.467], [4.037, 1.27, 12.878], [3.7, 4.014, 5.94], [5.765, 8.574, 9.148], [5.454, 1.61, 19.959], [1.959, 7.017, 22.088], [5.457, 0.334, 23.616], [0.209, 0.647, 21.79], [5.456, 3.141, 23.554], [7.92, 0.733, 17.081], [8.96, 1.767, 22.083], [6.51, 9.602, 16.854], [7.174, 3.04, 18.122], [1.957, 0.334, 23.611], [3.376, 4.045, 19.767], [3.826, 3.036, 18.131], [5.46, 8.394, 23.562], [5.46, 7.018, 22.093], [6.777, 9.752, 19.116], [1.161, 4.519, 15.44], [3.71, 9.683, 23.188], [5.363, 0.732, 17.391], [0.21, 9.685, 23.186], [2.634, 9.981, 18.747], [3.708, 0.648, 21.796], [8.959, 5.582, 23.613], [5.454, 5.58, 23.616], [7.213, 8.426, 21.611], [7.196, 4.395, 19.531], [0.208, 5.9, 21.794], [8.091, 6.446, 16.454], [5.293, 7.352, 19.964], [1.957, 5.581, 23.609], [3.708, 5.901, 21.793], [1.955, 3.141, 23.549], [7.208, 5.902, 21.801], [6.291, 2.264, 14.814], [3.702, 3.171, 21.599], [0.206, 4.43, 23.178], [10.058, 6.464, 17.497], [0.208, 8.421, 21.608], [8.998, 7.143, 20.017], [7.749, 2.519, 16.017], [3.705, 4.431, 23.18], [5.457, 1.767, 22.087], [8.905, 1.643, 19.964], [9.346, 4.46, 19.537], [7.21, 9.684, 23.192], [6.104, 9.818, 14.97], [1.957, 1.766, 22.08], [7.2, 7.833, 19.369], [1.962, 8.392, 23.557], [8.957, 3.143, 23.552], [0.204, 3.172, 21.595], [4.142, 7.021, 16.11], [3.498, 8.072, 19.138], [10.604, 6.024, 19.303], [2.656, 7.286, 17.449], [7.207, 3.175, 21.601], [7.209, 0.652, 21.802], [8.96, 8.393, 23.565], [0.779, 9.403, 16.848], [2.29, 2.106, 19.974], [7.207, 4.432, 23.185], [7.264, 1.15, 19.0], [3.966, 1.147, 18.706], [7.196, 5.976, 18.351], [8.963, 0.335, 23.613], [2.846, 4.714, 14.2], [6.261, 6.983, 15.602], [1.512, 4.456, 18.862], [7.919, 8.264, 17.431], [8.298, 4.511, 16.002], [3.717, 8.425, 21.606], [3.854, 5.121, 16.009], [8.96, 7.02, 22.093], [2.167, 3.111, 16.693], [1.092, 8.713, 14.017], [9.831, 4.577, 14.318], [8.978, 2.513, 14.466], [7.546, 2.536, 12.729], [1.112, 5.111, 12.911], [5.248, 4.603, 19.842], [3.243, 2.88, 14.861], [10.692, 2.703, 19.439], [9.739, 8.579, 12.728], [1.994, 6.926, 19.949], [8.633, 4.441, 12.551], [4.512, 1.057, 14.909], [0.77, 1.464, 17.762], [2.424, 6.748, 14.703], [5.966, 8.0, 13.75], [2.862, 0.815, 16.622], [0.75, 7.487, 16.046], [5.472, 3.595, 12.583], [4.945, 8.358, 17.574]]}, "notes_on_the_results": {"known_limit": "Where our DFT code holds a lanthanide's 4f shell in the core, it uses pslibrary's PAW files with an added f projector. That projector was set by agreement with VASP, so a repeat in VASP isn't wholly independent. "}, "run_times": ["melt and quench of 2 cells with the learned potential PET-MAD, 64 runs (164 atoms): 2,667 to 5,602 s each on 4 vCPUs (AMD EPYC, Intel Xeon).", "r²SCAN relaxation in our DFT code, 127 runs (164 atoms): 112 to 2,844 s each on 16 vCPUs (AMD EPYC, Intel Xeon).", "HSE06 single point in our DFT code, 4 runs (164 atoms): 563 to 2,771 s each on 16 vCPUs (AMD EPYC, Intel Xeon)."]}